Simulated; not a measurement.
{"formula": "GaMoF6", "space_group": "R-3", "property": "band gap", "method": {"name": "HSE06, without phonons or spin–orbit coupling", "program": "dft", "known_error": "In our one test on a magnet of a 4d or 5d metal HSE06's gap was about 2 eV wider than the measured one, and in 44 magnetic insulators of 3d metals it missed by 0.7 eV on average."}, "notes": ["Those differ slightly, which adds to the error of any difference between the runs, and can by itself fail a check.", "The least direct gap is taken within one spin.", "Excitations within a partly filled d shell can absorb light far below this gap.", "An atomic sphere holds only a third to three quarters of a 4d or 5d ion's spin.", "Coordinates of k are in the reciprocal axes of the conventional cell.", "The remaining notes are on the crystal's structure and ground state.", "The gap in r²SCAN+U may be too narrow, but a U on Mo or W can also open a gap in a crystal that is really a metal.", "r²SCAN+U can choose the wrong magnetic order, or give one to a crystal that really has none."], "caution": "The crystal's structure or ground state is in some doubt; see the notes after the results.", "values": {"band_gap_eV": 4.34, "gap_type": "between opposite spins", "valence_top_at": "zone-boundary point k = (0, 0.5, 1)", "conduction_bottom_at": "zone-boundary point k = (0, 0.5, 1)", "least_direct_gap_eV": 4.39, "least_direct_gap_at": "zone-boundary point k = (0, 0.5, 1)", "sizes_of_the_largest_moments_within_atomic_spheres_μB": {"Mo": 1.78}}, "structure": {"cell": {"a": 5.059, "c": 13.78}, "sites": [["Ga", "3a", 0, 0, 0], ["Mo", "3b", 0, 0, 0.5], ["F", "18f", 0.0181, 0.3748, 0.746]], "relaxed_in": "r²SCAN+U (U = 2.7 eV on Mo)", "starting_structure": "a calculated one, made by putting other elements into a structure from the Materials Project or the Crystallography Open Database and relaxing it with the learned potential PET-OMat"}, "ground_state": {"method": "r²SCAN+U", "program": "dft", "energy_above_hull_meV_per_atom": 0, "band_gap_eV": 4.4, "magnetic_order": "ferromagnetic", "kind_of_order_is_decided_in_this_method": false}, "notes_on_the_results": {"notes": ["The valence top is in the majority spin, and the conduction bottom in the other.", "The remaining notes are on the crystal's structure and ground state.", "The magnetic order is undecided, since the lowest states are too close to rank with confidence.", "The gap depends on the order: in r²SCAN+U and on the same k-points, another state, with opposed spins and no net moment, has a gap that is 0.12 eV wider."]}, "run_times": {"this_property": ["HSE06 single point (8 atoms, 4×4×4 k-mesh, spin-polarised): 9 s on 16 vCPUs (AMD EPYC).", "PBEsol+U single point (8 atoms, 3×3×3 k-mesh, spin-polarised): 5 s on 4 vCPUs (AMD EPYC).", "HSE06 single point (8 atoms, 4×4×4 k-mesh, spin-polarised): 26 s on 16 vCPUs (AMD EPYC).", "Together these used 9.7 vCPU-minutes."]}}